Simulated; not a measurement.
{"formula": "SnPo", "space_group": "R3m", "property": "orbital make-up of the electronic states", "method": {"name": "r²SCAN+rVV10, with Löwdin's projections of the states", "program": "our DFT code", "known_error": "In our tests on 61 crystals, our DFT code and VASP agreed within 0.05 eV on a centre and 1 point on a share nine times in ten, but another choice of orbitals often changes a share by 10 to 60% of itself, and typically moves a centre by 0.1 eV, or by 0.3 for an early metal's d and 0.7 for a metal's p."}, "notes": ["Our DFT code projects the states on free atoms' orbitals, made orthogonal by Löwdin's method, and our own script averages over energy, so counts and shares are approximate.", "A shell's centre is the mean energy of the middle 80% of its filled states, over all its element's atoms, and its marks are the means around their 10% and 90% points. Its count includes its share of the bonds, so a formally empty shell has one too.", "Energies are from the valence-band top, and states are counted down to −17 eV. A shell may have gaps between its marks, so its centre is a mean and needn't be a level. Weight in a distant band can pull a mark far out, and the centre too.", "The shares of the highest filled and the lowest empty state are means over any states that are degenerate with them. Those within 0.3 eV can differ, since a flatter band nearby can outweigh that state.", "The rest of the states lies in shells that aren't named, such as most elements' outer s, or in no orbital, as between the atoms.", "These states are calculated without spin–orbit coupling, which would split Po 6p and Sn 5p, and could mix or swap the make-up of the band edges.", "The remaining notes are on the crystal's structure and ground state.", "Nearly all the compounds of Po from which the hull is built are copies of like elements' compounds, so a missing competing phase is likelier than usual.", "Without spin–orbit coupling, the gap in r²SCAN+rVV10 of a compound of Pb, Bi or Po can be far wider than the real one, as it is in PbTe and Bi₂Te₃.", "With spin–orbit coupling a gap in r²SCAN+rVV10 is usually too narrow, so it needn't be nearer the real one than the gap without."], "caution": "The crystal's structure or ground state is in some doubt; see the notes after the results.", "values": {"filled_shells": {"Sn 5s": {"electrons_per_atom": 1.9, "centre_eV": -6.59, "lower_mark_eV": -8.5, "upper_mark_eV": -1.3}, "Sn 5p": {"electrons_per_atom": 2.1, "centre_eV": -3.17, "lower_mark_eV": -9.7, "upper_mark_eV": -1.1}, "Po 6p": {"electrons_per_atom": 4.2, "centre_eV": -2.86, "lower_mark_eV": -6.5, "upper_mark_eV": -0.9}}, "shares_within_0.3_eV_of_the_valence_band_top_percent": {"Po 6p": 50, "Sn 5p": 22, "Sn 5s": 22, "the rest": 6}, "shares_within_0.3_eV_of_the_conduction_band_bottom_percent": {"Sn 5p": 64, "Po 6p": 16, "Sn 5s": 5, "the rest": 15}, "shares_of_the_highest_filled_state_percent": {"Po 6p": 68, "Sn 5s": 28, "Sn 5p": 2, "the rest": 3}, "shares_of_the_lowest_empty_state_percent": {"Sn 5p": 65, "Po 6p": 14, "Sn 5s": 7, "the rest": 14}}, "structure": {"cell": {"a": 4.559, "c": 11.433}, "sites": [["Sn", "3a", 0, 0, 0], ["Po", "3a", 0, 0, 0.4801]], "relaxed_in": "r²SCAN+rVV10", "starting_structure": "a guess, made by putting other elements into another crystal's structure, with its cell estimated from like compounds, by learned potentials and a fit to DFT's volumes"}, "ground_state": {"method": "r²SCAN+rVV10", "program": "our DFT code", "energy_above_hull_meV_per_atom": 0, "magnetic_order": "none"}, "notes_on_the_results": {"notes": ["The remaining notes are on the crystal's structure and ground state.", "The crystal's strongest bonds, judged by their lengths, formed layers before its relaxation, and now form a three-dimensional network."]}, "run_times": {"this_property": ["Our DFT code, r²SCAN+rVV10 single point with density of states (2 atoms, 8×8×8 k-mesh, 15×15×15 k-mesh for the density of states): 41 s on 4 vCPUs (Intel Xeon)."]}}